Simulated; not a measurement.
{"formula": "LaAg8Ga4", "space_group": "I4/mmm", "property": "electric field gradients and quadrupole couplings", "method": {"name": "r²SCAN", "program": "dft", "known_error": "In our tests on 74 crystals, 83 quadrupole couplings of various elements lay typically 10% from the measured ones, and within 25% four times in five, though small ones can be far off."}, "notes": ["The gradients are for atoms at rest. Vzz is the tensor's principal value of largest size. A coupling is the size of eQVzz/h, for the isotope's tabulated quadrupole moment Q (Stone, IAEA, INDC(NDS)-0833, 2021). A site's number counts its element's sites in the structure's order."], "caution": "Some of these results are doubtful; see the notes after them.", "values": {"sites": {"La": {"Vzz_1e21_V_per_m2": -0.64, "asymmetry": 0.0, "isotope": "139La", "quadrupole_coupling_size_MHz": 3.18, "highest_NQR_line_MHz": 0.681}, "Ag1": {"Vzz_1e21_V_per_m2": 1.8, "asymmetry": 0.57}, "Ag2": {"Vzz_1e21_V_per_m2": -2.75, "asymmetry": 0.36}, "Ga": {"Vzz_1e21_V_per_m2": -3.12, "asymmetry": 0.07, "Vzz_axis": "at right angles to c", "isotope": "69Ga", "quadrupole_coupling_size_MHz": 12.9, "highest_NQR_line_MHz": 6.46}}}, "structure": {"cell": {"a": 9.424, "c": 5.31}, "sites": [["La", "2a", 0, 0, 0], ["Ag", "8i", 0.3506, 0, 0], ["Ag", "8j", 0.2811, 0.5, 0], ["Ga", "8f", 0.25, 0.25, 0.25]], "relaxed_in": "r²SCAN", "starting_structure": "a calculated one from the Alexandria database"}, "ground_state": {"method": "r²SCAN", "program": "dft", "energy_above_hull_meV_per_atom": 55, "magnetic_order": "none"}, "notes_on_the_results": {"notes": ["Among the atoms of Ga, Vzz lies along 4 different directions.", "By Löwdin's projections, Ga's p orbital along the axis of Vzz holds 0.97 electrons, and the two across it 0.87 each on average. These counts move charge from anions to cations, so they compare only between sites with like neighbours, and to about 0.03 electron. In our tests an imbalance of under 0.2 electron followed the gradient poorly.", "At La, Ag1 and Ag2, a coarser mesh of k-points may change the gradient by up to a quarter, or by 0.04 × 10²¹ V/m² where it is small."]}, "run_times": {"this_property": ["r²SCAN single point with electric field gradients (13 atoms, 768 k-points): 15 s on 16 vCPUs (Intel Xeon).", "r²SCAN single point with electric field gradients (13 atoms, 384 k-points): 44 s on 4 vCPUs (Intel Xeon).", "r²SCAN single point (13 atoms, 384 k-points): 62 s on 4 vCPUs (Intel Xeon).", "Together these used 11 vCPU-minutes."]}}